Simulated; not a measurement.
{"formula": "Li4HfGeO6", "space_group": "C2", "property": "relaxed structure and formation energy", "method": {"name": "r²SCAN", "program": "dft", "known_error": "On oxides and halides in our tests, it missed measured formation enthalpies by 0.07 eV per atom and volumes by 1% on average. Its competing phases and elements may have used any of our builds. Put on one zero, their energies agreed within 0.13 meV per atom in nine of ten, but about one magnetic run in fifty ended in another state."}, "notes": ["A learned potential took the relaxation's first steps, and DFT finished it. No distortion of lower symmetry was looked for, except any that an order of spins or orbitals brings, so the crystal may be unstable against one.", "The values with spin–orbit coupling rest on a further run, with no atom moved. All the others leave it out.", "The hull is built from a list of measured and predicted phases of these elements, in the same method. Most of those were relaxed by a learned potential and then loosely by DFT, which in a few left the potential's cell as it was.", "In our tests the cohesive energies of 22 transition metals missed by 0.4 eV per atom on average, and a compound carries its elements' errors in proportion.", "A label such as Li1 counts that element's sites, in the structure's order.", "The formation energy is relative to bcc Li, hcp Hf, diamond Ge and O₂ molecules.", "Our list of phases has no other structure of this formula, so none was compared.", "The gap in r²SCAN is typically 20 to 30% too narrow, by our tests."], "values": {"formation_energy_eV_per_atom": -2.523, "energy_above_hull_meV_per_atom": 47, "cohesive_energy_eV_per_atom": 5.32, "band_gap_eV": 4.77, "gap_is_direct": false, "least_direct_gap_eV": 4.85, "density_g_per_cm3": 5.56, "volume_Å3_per_atom": 9.32, "magnetic_order": "none", "formation_energy_with_spin_orbit_eV_per_atom": -2.522, "band_gap_with_spin_orbit_eV": 4.76, "least_direct_gap_with_spin_orbit_eV": 4.81, "dimensions_of_bonding": 3, "is_polar": true, "nearest_neighbours_Å": {"Ge–O": 1.91, "Li–O": 2.0, "Hf–O": 2.07}, "neighbours": {"Li1": "6 O (2 at 2.00, 2 at 2.04 and 2 at 2.50 Å) [LiO₆ octahedron, uneven bonds, angles 80 to 101°]", "Li2, Li3 and Li4": "6 O at 2.07 to 2.32 Å [LiO₆ octahedron, uneven bonds, angles 79 to 106°]", "Hf": "6 O (2 at 2.07 and 4 at 2.08 Å) [HfO₆ octahedron, angles 79 to 95°]", "Ge": "6 O (4 at 1.91 and 2 at 1.94 Å) [GeO₆ octahedron]", "O1 and O2": "1 Ge at 1.91 to 1.94 Å, 4 Li at 2.00 to 2.32 Å and 1 Hf at 2.08 Å", "O3": "1 Ge at 1.91 Å, 1 Hf at 2.07 Å and 4 Li (3 at 2.11 to 2.18 and 1 at 2.50 Å)"}, "shortest_distances_of_other_pairs_Å": {"Li–Li": 2.72, "Li–Ge": 2.85, "Li–Hf": 2.97, "Hf–Ge": 2.98}, "lowest_mixture_of_other_formulas": [{"formula": "Li2HfO3", "space_group": "C2/c", "share_of_atoms": 0.5, "formation_energy_eV_per_atom": -3.007, "structure_is_from": "the Materials Project"}, {"formula": "Li2GeO3", "space_group": "C2/c", "share_of_atoms": 0.5, "formation_energy_eV_per_atom": -2.133, "structure_is_by_analogy": true}], "energy_above_that_mixture_meV_per_atom": 47}, "structure": {"cell": {"a": 5.144, "b": 8.989, "c": 5.107, "beta": 108.67}, "sites": [["Li", "2a", 0, 0, 0], ["Li", "2a", 0, 0.3021, 0], ["Li", "2a", 0, 0.6227, 0], ["Li", "2b", 0, 0.4723, 0.5], ["Hf", "2b", 0, 0.8068, 0.5], ["Ge", "2b", 0, 0.1398, 0.5], ["O", "4c", 0.2171, 0.9837, 0.7301], ["O", "4c", 0.233, 0.1446, 0.2741], ["O", "4c", 0.2332, 0.2866, 0.7282]], "relaxed_in": "r²SCAN", "before_relaxation": {"source": "a calculated one from the Open Quantum Materials Database", "space_group": "C2", "cell": {"a": 5.151, "b": 8.951, "c": 5.111, "beta": 109.34}, "sites": [["Li", "2a", 0, 0, 0], ["Li", "2a", 0, 0.3135, 0], ["Li", "2a", 0, 0.6308, 0], ["Li", "2b", 0, 0.4788, 0.5], ["Hf", "2b", 0, 0.813, 0.5], ["Ge", "2b", 0, 0.1466, 0.5], ["O", "4c", 0.2227, 0.9885, 0.734], ["O", "4c", 0.2329, 0.1504, 0.2727], ["O", "4c", 0.2379, 0.2958, 0.7322]]}}, "notes_on_the_results": {"notes": ["Through their 6 O, Li1 to Li3 each share edges with 8 Li, 2 Hf and 2 Ge, and corners with 2 Li (Li–O–Li 170 to 172°), 2 Hf and 2 Ge. Through its 6 O, Li4 shares edges with 6 Li, 3 Hf and 3 Ge, and corners with 6 Li (Li–O–Li 170 to 172°). Through its 6 O, Hf shares edges with 9 Li and 3 Ge, and corners with 6 Li. Through its 6 O, Ge shares edges with 9 Li and 3 Hf, and corners with 6 Li.", "The Li₂GeO₃ in the mixture lies 5 meV per atom below a measured form, which is in space group Cmc2_1 (COD 8103600).", "No moments survive from a start with parallel spins.", "The band gap is indirect, from the zone-boundary point k = (0, 1, 0) to Γ. The least direct gap lies at Γ. Here k is in the reciprocal axes of the conventional cell."]}, "run_times": {"relaxation_and_ground_state": ["The learned potential PET-MAD, first guess at the structure, which DFT may not use (12 atoms): 13 s on 4 vCPUs (AMD EPYC).", "r²SCAN single point, 3 runs (12 atoms): from 10 s (60 k-points) to 35 s (392 k-points) on 4 vCPUs (Intel Xeon), summing to 66 s.", "r²SCAN relaxation (12 atoms, 100 k-points, 5 steps): 23 s on 4 vCPUs (Intel Xeon).", "r²SCAN single point with band energies (12 atoms, 100 k-points, bands at 151 k-points): 11 s on 16 vCPUs (Intel Xeon).", "r²SCAN single point with band energies (12 atoms, 100 k-points, bands at 27 k-points): 16 s on 4 vCPUs (Intel Xeon).", "r²SCAN+SOC single point with band energies (12 atoms, 60 k-points, bands at 12 k-points): 6 s on 16 vCPUs (AMD EPYC).", "Together these used 12 vCPU-minutes."]}}